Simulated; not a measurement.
{"formula": "CdH2I2", "space_group": "I4/mcm", "property": "relaxed structure and formation energy", "method": {"name": "r²SCAN+rVV10", "program": "dft", "known_error": "On molecular and organic crystals with hydrogen in our tests, none with a Hubbard U, it put 14 formation energies 0.1 eV per atom below their measured enthalpies, and made volumes 5% too small, on average. Its competing phases and elements may have used any of our builds. Put on one zero, their energies agreed within 0.13 meV per atom in nine of ten, but about one magnetic run in fifty ended in another state."}, "notes": ["The values with spin–orbit coupling rest on a further run, with no atom moved. All the others leave it out.", "The hull is built from a list of measured and predicted phases of these elements, in the same method. Most of those were relaxed by a learned potential and then loosely by DFT, which in a few left the potential's cell as it was.", "The formation energy leaves out zero-point energy, which matters with so much hydrogen.", "The formation energy is relative to hcp Cd, H₂ molecules and solid I₂.", "The gap in r²SCAN+rVV10 is typically 20 to 30% too narrow, by our tests.", "With spin–orbit coupling a gap in r²SCAN+rVV10 is usually too narrow, so it needn't be nearer the real one than the gap without."], "structure": {"cell": {"a": 8.534, "c": 7.437}, "sites": [["Cd", "4b", 0, 0.5, 0.25], ["H", "8f", 0, 0, 0.1999], ["I", "8h", 0.1758, 0.6758, 0]], "relaxed_in": "r²SCAN+rVV10", "before_relaxation": {"source": "a calculated one from the Alexandria database", "space_group": "P2_1/c", "cell": {"a": 10.067, "b": 9.821, "c": 7.508, "beta": 90.65}, "sites": [["Cd", "4e", 0.2425, 0.2495, 0.4967], ["H", "4e", 0.2445, 0.7371, 0.9519], ["H", "4e", 0.2683, 0.7319, 0.5379], ["I", "4e", 0.091, 0.0966, 0.7448], ["I", "4e", 0.3935, 0.0962, 0.2487]]}}, "values": {"formation_energy_eV_per_atom": -0.405, "energy_above_hull_meV_per_atom": 23, "cohesive_energy_eV_per_atom": 2.19, "band_gap_eV": 3.27, "gap_is_direct": false, "least_direct_gap_eV": 3.34, "density_g_per_cm3": 4.52, "volume_Å3_per_atom": 27.08, "magnetic_order": "none", "formation_energy_with_spin_orbit_eV_per_atom": -0.397, "band_gap_with_spin_orbit_eV": 3.08, "least_direct_gap_with_spin_orbit_eV": 3.08, "dimensions_of_bonding": 1, "is_polar": false, "nearest_neighbours_Å": {"H–H": 0.75, "Cd–I": 2.82}, "neighbours": {"Cd": "4 I at 2.82 Å [CdI₄ tetrahedron, angles 98 to 116°]", "H": "1 H at 0.75 Å", "I": "2 Cd at 2.82 Å (82° apart)"}, "shortest_distances_of_other_pairs_Å": {"Cd–Cd": 3.72}, "lowest_mixture_of_other_formulas": [{"formula": "CdI2", "space_group": "P6_3mc", "share_of_atoms": 0.6, "formation_energy_eV_per_atom": -0.71, "structure_is_from": "the Materials Project"}, {"formula": "H2", "space_group": "I4/mmm", "share_of_atoms": 0.4, "formation_energy_eV_per_atom": -0.004, "structure_is_from": "the Materials Project"}], "energy_above_that_mixture_meV_per_atom": 23}, "notes_on_the_results": {"notes": ["DFT reaches this structure both by itself and after a learned potential has taken the relaxation's first steps. No distortion of lower symmetry was looked for, except any that an order of spins or orbitals brings, so the crystal may be unstable against one.", "The crystal's relaxation began in space group P2_1/c with 20 atoms in the primitive cell, and ended within 0.03 Å of the higher symmetry of space group I4/mcm.", "Through its 4 I, Cd shares edges with 2 Cd.", "The strongest bonds, judged by their lengths, form chains and separate H₂ groups, and the shortest contact between those is H–H at 2.97 Å. That joins two of one kind of part, and not parts of different kinds.", "Another structure of this formula, one from Alexandria in space group C2/c, is level with the crystal, and has nearly the same volume.", "No moments survive from a start with parallel spins.", "The band gap is indirect, from a point near k = (0.2, 0.2, 0) to Γ. At their nearest, the two edges' k-points lie 0.21 Å⁻¹ apart. The least direct gap lies at a point near k = (0.08, 0.08, 0). Here k is in the reciprocal axes of the conventional cell."]}, "run_times": {"relaxation_and_ground_state": ["The learned potential PET-MAD, first guess at the structure, which DFT may not use (20 atoms): 19 s on 4 vCPUs (AMD EPYC).", "r²SCAN+rVV10 single point, 2 runs (20 atoms, spin-polarised): 13 s (3×3×3 k-mesh) and 16 s (16 k-points) on 16 vCPUs (Intel Xeon).", "r²SCAN+rVV10 single point, 2 runs (10 atoms): 9 s (3×3×3 k-mesh) and 19 s (32 k-points, spin-polarised) on 4 vCPUs (Intel Xeon).", "r²SCAN+rVV10 relaxation, 5 runs: from 7 s (10 atoms, 144 k-points, 2 steps) to 42 s (20 atoms, 3×3×3 k-mesh, 10 steps) on 16 vCPUs (Intel Xeon), summing to 97 s.", "r²SCAN+rVV10 relaxation (10 atoms, 32 k-points, 2 steps): 14 s on 4 vCPUs (Intel Xeon).", "r²SCAN+rVV10 single point with band energies, 4 runs (10 atoms, 32 k-points): from 11 s (bands at 5 k-points) to 24 s (bands at 51 k-points) on 4 vCPUs (Intel Xeon), summing to 74 s.", "r²SCAN+rVV10+SOC single point with band energies, 2 runs (10 atoms, 3×3×3 k-mesh): 8 s (with a search for the band edges over many further k-points) and 10 s (bands at 10 k-points) on 16 vCPUs (Intel Xeon).", "Together these used 47 vCPU-minutes."]}}